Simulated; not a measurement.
{"formula": "BeZnSn2As4", "space_group": "I-42m", "property": "lattice thermal conductivity", "of": {"temperature_K": 600}, "method": {"name": "the phonons' Boltzmann equation with three-phonon, four-phonon and isotope scattering, and wave-like tunnelling between branches, on forces from r²SCAN", "program": "The DFT code, phono3py 4.13 and FourPhonon 1.3, with our own scripts for the force constants", "known_error": "In our test of r²SCAN near 300 K on 44 crystals that are bonded in three dimensions, it lay typically 13% above single crystals' measured values and 50% above polycrystals', and one in ten was off by a factor of 2."}, "notes": ["Be and Zn are ordered here on sites with like surroundings, over which a real sample may mix them at random. The conductivity is the ordered model's. Scattering by disorder is left out, so the disordered alloy's may be several times lower, above all where it mixes unlike masses.", "The conductivity is a mean over directions, for the perfect lattice as it is at 0 K, whether or not that survives to this temperature.", "The force constants were fitted to the forces in 140 randomly displaced supercells, with Born charges found by perturbation theory with r²SCAN.", "The strongest bonds set the cubic forces' share, which says little of a loosely held atom.", "The carriers' medians are weighted by the heat that each mode carries, and that of the free path needn't be the product of the other two. These medians follow whichever modes still carry the heat, so more scattering can raise them.", "Branches are counted from the lowest at each wavevector.", "The phonons' mesh has 1,210 wavevectors, and a listed mode's share of the heat is that of all its equivalent wavevectors together. The modes nearest Γ also stand for the longer waves that the mesh misses, so their shares, and those of the lowest frequencies, depend on the mesh. The four-phonon rates are sampled at random, so the lifetime and share of a mode that is scattered mostly that way can be far off.", "Tunnelling between branches is in the conductivity, and is left out of the shares of the heat and of the medians.", "The grains' walls are taken to scatter every phonon. The values by axis within one grain have the bulk crystal's tunnelling.", "Wavevectors q are in the reciprocal axes of the conventional cell.", "The values leave out spin–orbit coupling.", "The remaining notes are on the crystal's structure and ground state.", "With spin–orbit coupling a gap in r²SCAN is usually too narrow, so it needn't be nearer the real one than the gap without."], "caution": "The crystal's structure or ground state is in some doubt; see the notes after the results.", "values": {"conductivity_W_per_m_K": 8.9, "conductivity_by_axis_W_per_m_K": {"a": 9.6, "b": 9.6, "c": 7.6}, "isotopically_pure_conductivity_W_per_m_K": 9.1, "conductivity_in_100_nm_grains_W_per_m_K": 4.5, "conductivity_by_axis_within_one_100_nm_grain_W_per_m_K": {"a": 5.1, "b": 5.1, "c": 3.4}, "frequency_below_which_heat_is_carried_in_100_nm_grains_cm-1": {"50%": 62, "90%": 123}, "percent_of_heat_by_the_lowest_three_branches_in_100_nm_grains": 62, "lattice_thermal_diffusivity_mm2_per_s": 5.2, "isochoric_heat_capacity_MJ_per_m3_K": 1.7, "heat_carriers": {"median_free_path_nm": 87, "median_speed_km_per_s": 2.3, "median_lifetime_ps": 32, "percent_of_heat_capacity_that_carries_half_the_heat": 0.97}, "frequency_below_which_heat_is_carried_cm-1": {"50%": 46, "90%": 93}, "percent_of_heat_by_frequency_cm-1": {"0 to 20": 12, "20 to 40": 31, "40 to 60": 22, "60 to 80": 18, "80 to 100": 8, "100 to 120": 2, "120 to 140": 1, "over 140": 5}, "percent_of_heat_by_branch": {"1": 30, "2": 21, "3": 26, "4": 4, "5": 3, "6": 4, "7 to 24": 11}, "modes_that_carry_the_most_heat": [{"branch": 3, "at": "q = (1/11, 0, 0)", "equivalent_wavevectors": 4, "frequency_cm-1": 23, "speed_km_per_s": 4.4, "lifetime_ps": 200, "percent_of_heat": 5.5}, {"branch": 1, "at": "q = (1/11, 0, 1/5)", "equivalent_wavevectors": 8, "frequency_cm-1": 18, "speed_km_per_s": 2.2, "lifetime_ps": 350, "percent_of_heat": 4.5}, {"branch": 3, "at": "q = (1/11, 0, 1/5)", "equivalent_wavevectors": 8, "frequency_cm-1": 37, "speed_km_per_s": 4.5, "lifetime_ps": 56, "percent_of_heat": 3.0}, {"branch": 3, "at": "q = (0, 0, 1/5)", "equivalent_wavevectors": 2, "frequency_cm-1": 25, "speed_km_per_s": 4.2, "lifetime_ps": 170, "percent_of_heat": 2.6}, {"branch": 1, "at": "q = (1/11, 1/11, 0)", "equivalent_wavevectors": 4, "frequency_cm-1": 17, "speed_km_per_s": 2.2, "lifetime_ps": 360, "percent_of_heat": 2.3}, {"branch": 2, "at": "q = (1/11, 0, 0)", "equivalent_wavevectors": 4, "frequency_cm-1": 16, "speed_km_per_s": 3.0, "lifetime_ps": 160, "percent_of_heat": 2.0}, {"branch": 1, "at": "q = (2/11, 1/11, 1/5)", "equivalent_wavevectors": 16, "frequency_cm-1": 32, "speed_km_per_s": 2.4, "lifetime_ps": 74, "percent_of_heat": 1.7}, {"branch": 3, "at": "q = (1/11, 1/11, 0)", "equivalent_wavevectors": 4, "frequency_cm-1": 35, "speed_km_per_s": 4.6, "lifetime_ps": 63, "percent_of_heat": 1.6}], "heat_capacity_weighted_anharmonic_linewidth_percent_of_frequency": 1.5, "cubic_forces_at_classical_thermal_displacements_percent_of_harmonic": 24, "four_phonon_percent_of_heat_carrying_phonons_scattering": 18, "tunnelling_percent_of_conductivity": 1}, "structure": {"cell": {"a": 5.781, "c": 11.359}, "sites": [["Be", "2a", 0, 0, 0], ["Zn", "2b", 0, 0, 0.5], ["Sn", "4d", 0, 0.5, 0.25], ["As", "8i", 0.2364, 0.2364, 0.1066]], "relaxed_in": "r²SCAN", "starting_structure": "a calculated one from the Alexandria database"}, "ground_state": {"method": "r²SCAN", "program": "dft", "energy_above_hull_meV_per_atom": 4, "magnetic_order": "none"}, "notes_on_the_results": {"notes": ["The conductivity would be 25% higher without four-phonon scattering, and 1% lower in the relaxation-time approximation.", "Our own correction for the longest sound waves, which phono3py's mesh samples poorly, gives 12% of the conductivity.", "By the fitted force constants, the lowest optical mode at Γ is 75 cm⁻¹, moving the atoms mostly perpendicular to c, with 44% of its kinetic energy on As, 29% on Zn and 26% on Sn; and the lowest mode of the waves that double the cell, at q = (1/2, 1/2, 0), is 52 cm⁻¹, moving the atoms mostly perpendicular to c, with 64% of its kinetic energy on Sn and 36% on As.", "A separate calculation of its harmonic spectrum, by frozen waves, found no imaginary mode at its own wavevectors.", "The remaining notes are on the crystal's structure and ground state.", "In r²SCAN, a gap as narrow as this crystal's is often half the real one, or less."]}, "run_times": {"this_property": ["Drawing of randomly displaced supercells: 1 s on 4 vCPUs (AMD EPYC).", "r²SCAN single point, 80 runs: from 9 s (32 atoms, 12 k-points) to 34 s (40 atoms, 16 k-points) on 16 vCPUs, summing to 17 min.", "r²SCAN single point, 64 runs: from 15 s (24 atoms, 9 k-points) to 30 s (24 atoms, 18 k-points) on 4 vCPUs (AMD EPYC), summing to 24 min.", "r²SCAN DFPT permittivity and Born charges with their ground state (8 atoms, 200 k-points, further k-points of its own for the field's response): 60 s on 16 vCPUs (AMD EPYC).", "phono3py and FourPhonon, phonon Boltzmann transport with three-phonon scattering and randomly sampled four-phonon processes, after a fit of force constants to given forces (8 atoms, 1,210 three-phonon q-points): 2.5 min on 16 vCPUs (Intel Xeon).", "Together these used 7.1 vCPU-hours."]}}